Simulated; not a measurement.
{"step": "Hf(NH)Br* → Hf(NH)* + Br*", "face": "HfN(100)", "about": "Part of a network of reactions for the thermal atomic layer deposition of HfN on itself. The slab was cut from the crystal at rev-vdW-DF2's lattice (a = 4.529 Å), and is 6.9 Å thick, with its lowest 50% of atoms held and Hf and N outermost. In rev-vdW-DF2 it had the lowest surface energy of 6 endings with the film's own formula, of 6 low-index faces that aren't polar, each in its smallest cell. In rev-vdW-DF2's tests of this slab with Cl, CO and an adatom, a finer k-mesh than the energies' moved an energy of adsorption by up to 0.02 eV (1.1%), a wider cell (where the site was the same) by 0.01 eV (0.6%), and more held layers by 0.07 eV (3.0%), where the percentages are of those energies' mean size. Its low work function can bring the program's warning of density in the vacuum, but 7.5 Å more vacuum moved the energies of NH₃, NH₂ and Br by at most 0.001 eV (0.1% of their binding). Vibrations are taken on a rigid slab, so by the reduced mass the stretch of a bond to one of its N, other than H's, can be a quarter or more too low.", "method": "Plane-wave PAW DFT in our DFT code. rev-vdW-DF2 made the structures and vibrations, from starts that learned potentials proposed, and r²SCAN+rVV10, optB88-vdW and RPBE are single points on those structures. optB88-vdW is close kin to rev-vdW-DF2, so their agreement shows little, and RPBE has no dispersion, so it binds large fragments too weakly. A star marks what is adsorbed. Each fragment is alone in its cell on a clean face, where a film that grows is crowded and rough. Energies are electronic, with no zero-point energy unless they say so. The slab is Hf40N40, with its lowest 40 atoms held, in a cell of 1.03 nm² by 22.5 Å, with a dipole correction. Its k-mesh is 2×2 shifted for structures and 3×3 for energies, which are extrapolated from a Gaussian smearing of 0.2 eV. Each energy had a search for lower electronic states. rev-vdW-DF2's also tested for a magnet, and the other methods have spin only where it found one. Wavenumbers are with the slab held still, so by the reduced mass the stretch of a bond to one of its atoms is too low, by up to about half where that atom is much the lighter. Reactants and products are each at their lowest found, and apart, from runs that aren't among those timed here. Atoms count as bonded within 1.22 times the sum of their covalent radii plus 0.1 Å, and hollows of different stacking aren't told apart.", "search": "The learned potential PET-MAD began 18 scans and 40 guesses with the bonds half made, and refined the lowest, which it also tried at 24 other places. Another learned potential climbed from 32 copies of the lowest tops. DFT tried 2 of the lowest paths, and a lower one may exist. Moves between sites and conformers are taken to be faster than the step. One calculator jumped between all these structures, which is the likely cause of any warning on its trajectory's energy.", "known_errors": ["Against 15 barriers of small molecules on Ru, Rh, Ir and NiAl, derived from measurements (three are those of functionals that match molecular beams, one of them RPBE), the mean absolute error was 0.41 eV (46% of the mean size) in rev-vdW-DF2, 0.50 (55%) in r²SCAN+rVV10, 0.35 (39%) in optB88-vdW and 0.16 (18%) in RPBE. On average rev-vdW-DF2 put the 7 from the gas 0.56 eV (77%) too low, the 5 splittings on the surface 0.29 eV (31%) too low and the 3 recombinations 0.28 eV (22%) too high. In rev-vdW-DF2, 29 differences between them of over 0.2 eV (0.87 on average) were 58% off, and 86% had the right sign. So rev-vdW-DF2 missed our pass mark (0.2 eV and 25%, with differences under 50% off and 85% right in sign). RPBE met it. Trends between faces are barely tested. No measured case had a halogen, a precursor or a large ligand, or was on Mo or a silicide.", "In all 26 whole reactions that were checked against tabulated enthalpies (of metal halides, carbonyls and RuO₄), all four methods put the way from the gaseous precursor to the film too far uphill, by a mean 1.6 to 1.9 eV a molecule (47% to 57% of the mean size). Their spread doesn't show this error, and how it's shared among the steps is unknown.", "A random 162 steps were searched again on PET-MAD alone, about three times as hard and from another seed. In rev-vdW-DF2 its top was over 0.1 eV lower (about 14% of a typical barrier) in 24, and that much higher in 11. Only 10 of the lower ones were converged saddles that lead to the products, and those were at most 0.5 eV lower.", "As a test of the program alone, VASP made r²SCAN+rVV10 single points on the same structures for 1099 steps of smaller fragments without spin. Its barriers differed from our DFT code's by a mean 0.004 eV (0.6% of their mean size), and by at most 0.03."], "outcome": "The top is a saddle that was converged on DFT's forces, with a negative curvature along its mode. DFT relaxations from its two sides gave the structures before and after it. Those could stop at 0.05 eV/Å, so either may be a shelf and no true minimum.", "top_above_the_reactants_eV": {"rev-vdW-DF2": 0.84, "r²SCAN+rVV10": 0.91, "optB88-vdW": 0.81, "RPBE": 0.85, "range": "0.10 eV, 12% of their mean size (0.10 eV without RPBE)"}, "reaction_energy_eV": {"rev-vdW-DF2": 0.81, "r²SCAN+rVV10": 0.85, "optB88-vdW": 0.78, "RPBE": 0.7, "range": "0.15 eV, 19% of their mean size (0.07 eV without RPBE)", "signs": "agree"}, "rates": {"about": "By transition-state theory, at kT/h over the highest in free energy of the top and the two sides, with no tunnelling, diffusion or count of equivalent paths. Where two fragments meet, a constant is per site, and is to be multiplied by both coverages. The adsorbate's atoms vibrate harmonically on a rigid slab, with imaginary modes and those under 50 cm⁻¹ raised to that, which understates the entropy of what is loosely bound.", "°C": [200, 300, 400], "forward": {"rev-vdW-DF2_zero_point_change_to_the_top_eV": -0.02, "rev-vdW-DF2_prefactor_over_the_top_at_300_°C_per_s": "3.4e+12", "log10_rate_constant_per_s": {"rev-vdW-DF2": [3.7, 5.3, 6.4], "r²SCAN+rVV10": [3.0, 4.7, 5.9], "optB88-vdW": [4.0, 5.5, 6.6], "RPBE": [3.7, 5.2, 6.3], "range": [1.0, 0.8, 0.7], "range_without_RPBE": [1.0, 0.8, 0.7]}}, "backward": {"rev-vdW-DF2_zero_point_change_to_the_top_eV": 0.01, "rev-vdW-DF2_prefactor_over_the_top_at_300_°C_per_s": "8.6e+11", "log10_rate_constant_per_s": {"rev-vdW-DF2": [11.5, 11.6, 11.7], "r²SCAN+rVV10": [11.2, 11.3, 11.4], "optB88-vdW": [11.5, 11.6, 11.6], "RPBE": [10.3, 10.6, 10.8], "range": [1.2, 1.0, 0.9], "range_without_RPBE": [0.3, 0.3, 0.3]}}}, "in_rev-vdW-DF2": {"apart": {"Hf(NH)Br*": "Hf to 4 Hf and 1 N; Br to 1 Hf; N to 1 Hf", "Hf(NH)*": "Hf to 4 Hf and 1 N; N to 1 Hf", "Br*": "Br to 1 Hf"}, "along_the_path": {"before": {"eV_against_the_top_on_the_structures_mesh": -0.84, "parting_Hf1–Br2_Å": 2.66, "bonded": "Hf to 4 Hf and 1 N; Br to 1 Hf; N to 1 Hf"}, "top": {"eV_against_the_top_on_the_structures_mesh": 0.0, "parting_Hf1–Br2_Å": 4.15, "bonded": "Hf to 4 Hf and 1 N; Br to 1 Hf; N to 1 Hf"}, "after": {"eV_against_the_top_on_the_structures_mesh": -0.05, "parting_Hf1–Br2_Å": 4.88, "bonded": "Hf to 4 Hf and 1 N; Br to 1 Hf; N to 1 Hf"}}, "at_the_top": {"bonds_to_the_slab_Å": {"Hf1–N(s)": [2.1], "Hf1–Hf(s)": [3.07, 3.13, 3.2, 3.2], "Br2–Hf(s)": [2.75], "N3–Hf(s)": [2.12]}, "own_bonds_Å": {"Hf1–N3": 1.95, "N3–H4": 1.03}, "bader_charge_e": -0.82, "bader_charges_e": {"Hf1": 0.98, "Br2": -0.72, "N3": -1.45, "H4": 0.37}, "work_function_eV": {"clean": 2.87, "with_it": 3.45}, "d_band_centre_of_the_bonded_atoms_when_clean_eV": 1.44, "largest_move_of_a_slab_atom_Å": 0.23, "wavenumbers_cm-1": "28i 57 63 85 137 152 166 309 430 543 649 3400", "structure_Å": "Hf1 0.00 0.00 2.10; Br2 -4.11 0.35 2.56; N3 1.78 -0.79 2.17; H4 2.48 -0.81 2.92; Hf(s) -2.09 1.08 -0.07; Hf(s) -1.04 -2.01 -0.05; Hf(s) 2.09 -0.98 0.08; Hf(s) 1.02 2.15 -0.04; N(s) 0.01 0.06 0.00; Hf(s) -5.02 0.07 -0.01"}}, "run_times": ["a search for a fragment's poses with the learned potential PET-MAD (84 atoms): 349 s on 16 vCPUs (Intel Xeon).", "a search for a step's saddles with the learned potential PET-MAD (84 atoms): 865 s on 16 vCPUs (AMD EPYC).", "rev-vdW-DF2 search for a saddle and its ends in our DFT code, with the learned potential PET-MAD choosing the steps (84 atoms): 2,004 s on 16 vCPUs (Intel Xeon).", "rev-vdW-DF2 relaxation of a slab in our DFT code (80 atoms): 41 s on 16 vCPUs (AMD EPYC).", "rev-vdW-DF2 single point on a slab in our DFT code, with a search for lower electronic states, 3 runs (80 to 84 atoms): 29 to 1,051 s each on 16 vCPUs (AMD EPYC, Intel Xeon).", "r²SCAN+rVV10 single point on a slab in our DFT code, with a search for lower electronic states, 2 runs (80 to 84 atoms): 399 to 515 s each on 16 vCPUs (Intel Xeon).", "optB88-vdW single point on a slab in our DFT code, with a search for lower electronic states, 2 runs (80 to 84 atoms): 97 to 164 s each on 16 vCPUs (AMD EPYC, Intel Xeon).", "RPBE single point on a slab in our DFT code, with a search for lower electronic states, 2 runs (80 to 84 atoms): 51 to 77 s each on 16 vCPUs (AMD EPYC).", "searches for saddles and their ends with a learned potential, and not DFT (84 atoms): 22 s on one shared H100.", "rev-vdW-DF2 force constants of an adsorbate by finite differences in our DFT code (84 atoms): 679 s on 16 vCPUs (Intel Xeon)."]}